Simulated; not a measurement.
{"property": "charge levels of a point defect", "host": "zinc-blende GaP", "formula": "GaP", "space_group": "F-43m", "defect": "Si on a site of P", "symbol": "Si_P", "method": "The defects' values and the gaps are calculated by DFT, and not measured. The main ones are the hybrid HSE06's, with r²SCAN's beside them where those were obtained. The program is the DFT code, a plane-wave PAW code, at 420 eV, with one mean-value k-point in each supercell. In every functional the cell is held at r²SCAN's lattice, and the host's sites and the distances between them are r²SCAN's. At each charge r²SCAN relaxed many starts in the small cell (sites, bonds made or broken, spins and random moves), and the best of those in the main cell. HSE06 then relaxed the best few at the charges that might be stable, with further starts where a carrier might settle on one atom. In the main cell the lowest states' energies add r²SCAN's change from that k-point to a 2×2×2 mesh. Charged cells have Kumagai and Oba's correction (Phys. Rev. B 89, 195205), by our own code, with the static permittivity. Band edges are the perfect crystal's in the same functional, a hybrid's from a coarse mesh plus r²SCAN's change to a fine one, and they aren't shifted to the measured gap. As a check of the size, r²SCAN's lowest structures were relaxed again in the large cell. There is no spin–orbit coupling, dispersion term or vibrational energy. Each run's spin is collinear and fixed. Open shells with no net spin were tried only on dangling bonds in a covalent crystal, or where some moments had turned over by themselves. Holes on separate anions were mostly tried only with parallel spins, so their net spin is undecided.", "known_error": "Against 60 measured levels of pairs, most of them in Si and none a deep one in an oxide, this method's HSE06 missed by 0.09 eV on average and by at most 0.42, so close levels or spins may be in the wrong order, and 14 of the 60 came out metastable or at or beyond a band's edge. Against 18 measured binding energies HSE06 missed by 0.21 eV on average and by at most 0.74, nearly always binding too strongly. Other functionals' values weren't checked against measurements. Levels in wide-gap oxides and nitrides are probably less sure, since they move with the share of exact exchange. The large cell moved about 95% of r²SCAN's levels and bindings by 0.09 eV or less, though it tends to move a layered host's further. Searching 61 defects again, with three times the random moves, found a lower state in HSE06 for 5 of them, by 0.2 to 0.5 eV, and at 7 of 183 stable charges.", "definitions": "Each charge has the lowest sites, shape and spin that were found for it, so a level may join states on unlike sites. Levels are thermodynamic. Stable charges, structures and unlabelled values are HSE06's. A level at or just beyond an edge is of a localised state, and may lie inside the real gap, above all where HSE06's is too narrow. Another functional's values are for the same charges, from its own valence band, and may lie outside its own gap. They're left out where no such state was obtained in it, or its lowest isn't counted. A state isn't counted if a carrier has over 30% of its weight spread on the far half of the atoms, so shallow, hydrogen-like levels are missing, and such a donor or acceptor shows as charged across the gap. Nor is one in which the host breaks down at an extreme charge, by joining its anions with more holes than the parts bring or by further atoms leaving their sites, though most that have a milder charge's shape do count, as do most pairs with v_O at +2. Such states weren't searched in full. A state's energy is its cell's less the perfect cell's, with its electrons exchanged at the valence band's top and no reservoir for its atoms. Its nearest atoms are in Å from its middle. An atom's moment is the spin in its share of the cell, which can be a neighbour's dangling bond's. A small v is a vacancy.", "notes_with_values_in_HSE06_unless_they_name_another_method": [], "band_gap_eV": {"HSE06": 2.24, "r2SCAN": 1.84}, "stable_charges_in_HSE06": [0, -1], "charge_transition_levels": [{"transition": "(0/-1)", "above_valence_band_eV": {"HSE06": 0.16}, "below_conduction_band_in_HSE06_eV": 2.08}], "states": [{"method": "HSE06", "charge": 1, "stable_for_fermi_levels_eV": null, "net_spin_μB": 0, "structure": "One Si lies on a 4-fold site of P, with 4 Ga at 2.35 to 2.48 Å.", "energy_eV": {"HSE06": 122.336}, "of_which_Kumagai_Oba_correction_eV": 0.047}, {"method": "HSE06, with r²SCAN's change to the finer mesh in its energy", "charge": 0, "stable_for_fermi_levels_eV": [0.0, 0.16], "net_spin_μB": 1, "structure": "One Si lies on a 4-fold site of P, with 4 Ga at 2.35 to 2.45 Å. Its largest moments, in μB, are 0.21 on Si and 0.10 on Ga.", "energy_eV": {"HSE06": 122.323}, "of_which_Kumagai_Oba_correction_eV": 0, "nearest_atoms": ["Si 0.00 0.00 0.00", "Ga 1.40 -1.34 1.34", "Ga -1.33 1.43 1.33", "Ga -1.33 -1.33 -1.44", "Ga 1.39 1.42 -1.44"]}, {"method": "HSE06, with r²SCAN's change to the finer mesh in its energy", "charge": -1, "stable_for_fermi_levels_eV": [0.16, 2.24], "net_spin_μB": 0, "structure": "One Si lies on a 4-fold site of P, with 4 Ga at 2.35 Å.", "energy_eV": {"HSE06": 122.48}, "of_which_Kumagai_Oba_correction_eV": 0.11, "nearest_atoms": ["Si 0.00 0.00 0.00", "Ga 1.35 -1.35 1.36", "Ga -1.35 1.35 1.36", "Ga -1.36 -1.36 -1.35", "Ga 1.36 1.36 -1.35"]}], "search": {"charges_tried": [-3, -2, -1, 0, 1, 2, 3], "r2SCAN_relaxations_in_the_small_cell": 266, "r2SCAN_relaxations_in_the_main_cell": 9, "HSE06_relaxations": 3}, "host_crystal": {"lattice": "relaxed in r²SCAN", "primitive_cell_Å": ["2.7255 -2.7255 0.0000", "-2.7255 0.0000 -2.7255", "2.7255 2.7255 0.0000"], "atoms_Å": ["Ga 0.0000 0.0000 0.0000", "P 1.3628 -1.3628 -1.3627"], "static_permittivity_in_r2SCAN_xx_yy_zz": [11.4, 11.4, 11.4], "supercells": {"small": {"atoms": 64, "nearest_image_Å": 10.9}, "main": {"atoms": 216, "nearest_image_Å": 16.4, "matrix": [[-3, -6, -3], [-3, 0, 3], [-3, 0, -3]], "k_point": [0.23, -0.23, -0.25]}, "large": {"atoms": 512, "nearest_image_Å": 21.8}}}, "run_times": ["search of many r²SCAN relaxations, four at a time, in the small cell, 7 runs (64 atoms): 329 to 935 s each on 16 vCPUs (AMD EPYC, Intel Xeon).", "r²SCAN relaxation, in the main cell, 10 runs: 4 to 10 s each on one H100.", "HSE06 band edges, in the primitive cell (2 atoms): 6 s on 32 vCPUs (AMD EPYC).", "r²SCAN band edges, in the primitive cell, 2 runs (2 atoms): 5 to 24 s each on 32 vCPUs (AMD EPYC).", "HSE06 relaxation, in the main cell, 4 runs: 10 to 34 s each on one H100.", "r²SCAN single point, in the main cell on 2×2×2 k-points, 7 runs: 7 to 13 s each on one H100.", "r²SCAN single point, in the main cell, 3 runs: 4 to 6 s each on one H100.", "r²SCAN relaxation, in the large cell, 4 runs: 11 to 23 s each on one H100."]}